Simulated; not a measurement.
{"formula": "Ca2Ni3", "space_group": "Cmce", "property": "surface energy and work function", "of": {"face": "(1 1 0)", "terminations": ["Ni, with CaNi at 0.71 Å beneath it as cut", "CaNi, with CaNi at 0.78 Å beneath it as cut"]}, "method": {"name": "r²SCAN on a slab", "program": "dft", "known_error": "In our r²SCAN tests, work functions were 0.2 eV too low on average and up to 0.7 (37 faces of 16 crystals), and five elements' mean surface energies within 21% of measurement; compounds' are untested."}, "notes": ["The slab has no spin, so any moment that Ni would take up at the face is left out.", "The surface stress is rough: in our test on one face of a metal, it went from 0.8 to 1.9 N/m with the mesh and the thickness.", "The slab's two sides differ, so its energy and stress are their means, and any pair of numbers is in the order of the terminations.", "The slab is bare and stoichiometric. A learned potential (PET-OMat) chose its cut and starting positions, from which r²SCAN relaxed it, with its middle held. A reconstruction may have been missed, and no other thickness was tried."], "structure": {"cell": {"a": 4.913, "b": 9.686, "c": 7.449}, "sites": [["Ca", "8f", 0, 0.158, 0.4048], ["Ni", "4a", 0, 0, 0], ["Ni", "8e", 0.25, 0.4144, 0.25]], "relaxed_in": "r²SCAN", "starting_structure": "a calculated one, made by putting other elements into a structure from the Materials Project or the Crystallography Open Database and relaxing it with the learned potential PET-OMat", "slab": {"atoms": 30, "thickness_A": 13.1, "surface_cell": {"a": 5.43, "b": 7.45, "gamma": 90.0}}}, "values": {"mean_surface_energy_J_per_m2": 1.22, "work_function_eV": [3.29, 2.93], "mean_tensile_surface_stress_averaged_over_directions_N_per_m": 1.4, "outer_atoms_move_out_from_slab_middle_A": [{"Ni": -0.34}, {"Ni": -0.19, "Ca": 0.15}]}, "ground_state": {"method": "r²SCAN", "program": "dft", "energy_above_hull_meV_per_atom": 9, "magnetic_order": "none"}, "notes_on_the_results": {"notes": ["The cut breaks 29.7 Ca–Ni (2.90 to 3.39 Å), 12.4 Ca–Ca (3.35 to 3.37 Å) and 9.9 Ni–Ni (2.38 to 2.46 Å) bonds per nm², for the two new faces together.", "Another cut of this face gives 1.21 J/m²."]}, "run_times": {"this_property": ["The learned potential PET-OMat, first guess at the structure, which DFT may not use (10 atoms): 11 s on 4 vCPUs (AMD EPYC).", "The learned potential PET-OMat, screening and relaxations of candidate slabs, 3 runs (at most 112 atoms): from 50 s (1 face) to 4.2 min (13 faces) on 16 vCPUs (AMD EPYC), summing to 5.9 min.", "r²SCAN relaxation in a fixed cell, 5 runs (cell with vacuum): from 50 s (30 atoms, 40 k-points, 4 steps) to 3.0 min (60 atoms, 21 k-points, 4 steps) on 16 vCPUs (Intel Xeon), summing to 10 min.", "r²SCAN single point, 10 runs: from 19 s (10 atoms, 1,089 k-points) to 4.0 min (40 atoms, 70 k-points, cell with vacuum) on 16 vCPUs (Intel Xeon), summing to 16 min.", "Together these used 8.5 vCPU-hours.", "These runs were for 5 cuts of its faces together."]}}